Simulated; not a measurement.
{"formula": "Cs4TlF5", "space_group": "I4", "property": "spin–orbit splittings at the band edges", "method": {"name": "r²SCAN with spin–orbit coupling", "program": "dft", "known_error": "In our tests on 11 semiconductors with no atom heavier than tellurium, r²SCAN's split-off energies were typically 5% under the measured ones (in Carrier and Wei, arXiv:cond-mat/0403409), while its gaps are usually too narrow, and its spin splittings have had only one test against measurement (Sakano et al., arXiv:1205.3005)."}, "notes": ["The bands, and so the gap, were made self-consistent with spin–orbit coupling, with no atom moved.", "Coordinates of k are in the reciprocal axes of the conventional cell.", "The remaining notes are on the crystal's structure and ground state.", "Without spin–orbit coupling, the gap in r²SCAN of a halide of Tl or Pb is typically about 10% too narrow.", "With spin–orbit coupling a gap in r²SCAN is usually too narrow, so it needn't be nearer the real one than the gap without."], "structure": {"cell": {"a": 9.288, "c": 6.036}, "sites": [["Cs", "8c", 0.0994, 0.2966, 0], ["Tl", "2a", 0, 0, 0.5167], ["F", "2a", 0, 0, 0.1236], ["F", "8c", 0.0939, 0.2889, 0.4974]], "relaxed_in": "r²SCAN", "starting_structure": "a calculated one from the Alexandria database"}, "values": {"r²SCAN_gap_without_the_coupling_eV": 5.15, "r²SCAN_gap_with_the_coupling_eV": 4.77, "valence_top_at": "zone-boundary point k = (0.5, 0.5, 0.5)", "conduction_bottom_at": "near k = (0.06, 0.06, 0.46)", "valence_spin_splitting_meV": 0, "conduction_spin_splitting_meV": 96}, "ground_state": {"method": "r²SCAN", "program": "dft", "energy_above_hull_meV_per_atom": 12, "magnetic_order": "none"}, "notes_on_the_results": {"notes": ["Without the coupling, the conduction edge at the zone-boundary point k = (0.5, 0.5, 0) has three levels within 693 meV. With it, the second pair of levels there lies 722 meV higher than the first, and the third 999 meV higher. The closest fit to one threefold level has a split-off energy of 612 meV. That doesn't count as a value, since levels so far apart may be unrelated, and fit by chance.", "Without the coupling, the valence edge isn't a threefold level that lies clear of the other bands, so it gets no split-off energy.", "Spins at the valence edge: the band's two branches lie within 1 meV of each other. The edge is a valley away from the k-points at which time reversal makes them meet, so it has no linear coefficient.", "Spins at the conduction edge: the band's two branches lie 96 meV apart. The edge is a valley away from the k-points at which time reversal makes them meet, so it has no linear coefficient. Of such points the band comes nearest to the edge at the zone-boundary point k = (0.5, 0, 0.5), 37 meV higher, near which its branches part by 2αk, with α of 0.33 eV Å roughly along [1 0 0], 0.10 roughly along [1 −3 3], and next to nothing at right angles to both."]}, "run_times": {"this_property": ["r²SCAN+SOC single point with band energies (10 atoms, 32 k-points, with a search for the band edges over many further k-points): 22 s on 16 vCPUs (AMD EPYC)."]}}